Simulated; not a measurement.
{"formula": "Ti8Nb6Al", "space_group": "R-3", "property": "electric field gradients and quadrupole couplings", "method": {"name": "r²SCAN", "program": "dft", "known_error": "In our tests on 74 crystals, none a known magnet or with a U, 83 quadrupole couplings lay typically 10% from the measured ones, but small ones can be far off, and in four salts with nearly degenerate d orbitals Fe's Mössbauer splittings were mostly 1.6 to 3 times too large."}, "notes": ["The gradients are for atoms at rest. Vzz is the tensor's principal value of largest size. A coupling is the size of eQVzz/h, for the isotope's tabulated quadrupole moment Q (Stone, IAEA, INDC(NDS)-0833, 2021). A site's number counts its element's sites in the structure's order.", "The gradients are those of the magnetic state, whose order, uneven filling of the orbitals or slight distortion can give a site a gradient or an asymmetry that the structure's symmetry forbids. Where it makes a site's atoms differ, the largest is given. An NQR line leaves out the hyperfine field of that order, which would split it."], "caution": "Some of these results are doubtful; see the notes after them.", "structure": {"cell": {"a": 7.387, "c": 16.62}, "sites": [["Ti", "6c", 0, 0, 0.4197], ["Ti", "18f", 0.0549, 0.2602, 0.1298], ["Nb", "18f", 0.0101, 0.7674, 0.7086], ["Al", "3a", 0, 0, 0]], "relaxed_in": "r²SCAN", "starting_structure": "a calculated one from the Alexandria database"}, "values": {"sites": {"Ti1": {"Vzz_1e21_V_per_m2": 3.15, "asymmetry": 0.0, "isotope": "49Ti", "quadrupole_coupling_size_MHz": 18.8, "highest_NQR_line_MHz": 4.04}, "Ti2": {"Vzz_1e21_V_per_m2": 2.99, "asymmetry": 0.17, "isotope": "49Ti", "quadrupole_coupling_size_MHz": 17.9, "highest_NQR_line_MHz": 3.81}, "Nb": {"Vzz_1e21_V_per_m2": 10.4, "asymmetry": 0.45, "isotope": "93Nb", "quadrupole_coupling_size_MHz": 80.7, "highest_NQR_line_MHz": 13.2}, "Al": {"Vzz_1e21_V_per_m2": -0.78, "asymmetry": 0.0, "Vzz_axis": "along c", "isotope": "27Al", "quadrupole_coupling_size_MHz": 2.76, "highest_NQR_line_MHz": 0.828}}}, "ground_state": {"method": "r²SCAN", "program": "dft", "energy_above_hull_meV_per_atom": 78, "magnetic_order": "antiferromagnetic", "kind_of_order_is_decided_in_this_method": false}, "notes_on_the_results": {"notes": ["By Löwdin's projections, Al's p orbital along the axis of Vzz holds 0.96 electrons, and the two across it 0.89 each on average. These counts move charge from anions to cations, so they compare only between sites with like neighbours, and to about 0.03 electron. In our tests an imbalance of under 0.2 electron followed the gradient poorly.", "At Ti1, Ti2 and Nb, a coarser mesh of k-points may change the gradient by up to a quarter, or by 0.04 × 10²¹ V/m² where it is small.", "The remaining notes are on the crystal's structure and ground state.", "The magnetic order is undecided, since the lowest states are too close to rank with confidence. Only some starts reach its moments, and DFT often gives such a metal moments that the real one lacks, so this one's may not be real."]}, "run_times": {"this_property": ["r²SCAN single point with electric field gradients, 2 runs (30 atoms, spin-polarised): 51 s (108 k-points) and 87 s (196 k-points) on 16 vCPUs (AMD EPYC).", "r²SCAN single point (30 atoms, 200 k-points, spin-polarised): 1.8 min on 16 vCPUs (AMD EPYC).", "Together these used 65 vCPU-minutes."]}}